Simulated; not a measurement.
{"formula": "Ag2HgSnSe2S2", "space_group": "Fmm2", "property": "orbital make-up of the electronic states", "method": {"name": "r²SCAN+rVV10, with Löwdin's projections of the states", "program": "our DFT code", "known_error": "In our tests on 61 crystals, our DFT code and VASP agreed within 0.05 eV on a centre and 1 point on a share nine times in ten, but another choice of orbitals often changes a share by 10 to 60% of itself, and typically moves a centre by 0.1 eV, or by 0.3 for an early metal's d and 0.7 for a metal's p."}, "notes": ["Our DFT code projects the states on free atoms' orbitals, made orthogonal by Löwdin's method, and our own script averages over energy, so counts and shares are approximate.", "A shell's centre is the mean energy of the middle 80% of its filled states, over all its element's atoms, and its marks are the means around their 10% and 90% points. Its count includes its share of the bonds, so a formally empty shell has one too.", "Energies are from the Fermi level, and states are counted down to −12 eV, or −17 for Hg 5d, Sn 5s, Sn 5p, Se 4p and S 3p. A shell may have gaps between its marks, so its centre is a mean and needn't be a level. Weight in a distant band can pull a mark far out, and the centre too.", "Densities of states are of both spins, and are converged to about 5%, except beside narrow peaks and in dips. Those at the Fermi level are averaged over about 0.1 eV, so beside a steep edge they take in its tail.", "The rest of the states lies in shells that aren't named, such as most elements' outer s, or in no orbital, as between the atoms. Most metals' empty p shells aren't projected on, so their neighbours' counts and shares take in part of that weight.", "These states are calculated without spin–orbit coupling, which would split Hg 5d, Se 4p and Sn 5p.", "The remaining notes are on the crystal's structure and ground state.", "r²SCAN+rVV10 puts Cu's and Ag's filled d levels too high, so such a compound's gap is typically 0.6 to 1.1 eV too narrow, and can close."], "values": {"filled_shells": {"Ag 4d": {"electrons_per_atom": 9.8, "centre_eV": -3.4, "lower_mark_eV": -4.6, "upper_mark_eV": -1.5}, "Hg 5d": {"electrons_per_atom": 10.0, "centre_eV": -6.92, "lower_mark_eV": -7.3, "upper_mark_eV": -5.6}, "Sn 5s": {"electrons_per_atom": 1.2, "centre_eV": -8.76, "lower_mark_eV": -14.0, "upper_mark_eV": -5.1}, "Sn 5p": {"electrons_per_atom": 2.0, "centre_eV": null, "lower_mark_eV": null, "upper_mark_eV": -2.1}, "Se 4p": {"electrons_per_atom": 4.7, "centre_eV": -2.9, "lower_mark_eV": -5.8, "upper_mark_eV": -0.7}, "S 3p": {"electrons_per_atom": 4.8, "centre_eV": -3.35, "lower_mark_eV": -6.2, "upper_mark_eV": -0.9}}, "states_at_the_fermi_level_per_eV_per_atom": 0.003, "mean_states_per_eV_per_atom_in_ranges_from_the_fermi_level": {"−1.5 to 0 eV": 0.56, "−0.3 to 0 eV": 0.17, "0 to 0.3 eV": 0.001, "0 to 1.5 eV": 0.08}, "shares_at_the_fermi_level_percent": {"Se 4p": 55, "Ag 4d": 22, "S 3p": 18, "Hg 5d": 1, "Sn 5p": 1, "the rest": 3}, "states_at_the_fermi_level_per_eV_per_atom_of_its_element": {"Ag 4d": 0.002, "Hg 5d": 0.0, "Sn 5s": 0.0, "Sn 5p": 0.0, "Se 4p": 0.006, "S 3p": 0.002}}, "structure": {"cell": {"a": 8.166, "b": 8.421, "c": 12.063}, "sites": [["Ag", "8b", 0.25, 0.25, 0], ["Hg", "4a", 0, 0, 0.2337], ["Sn", "4a", 0, 0, 0.734], ["Se", "8c", 0, 0.2415, 0.8607], ["S", "8d", 0.2375, 0, 0.6119]], "relaxed_in": "r²SCAN+rVV10", "starting_structure": "a calculated one from the Open Quantum Materials Database"}, "ground_state": {"method": "r²SCAN+rVV10", "program": "our DFT code", "energy_above_hull_meV_per_atom": 33, "magnetic_order": "none"}, "notes_on_the_results": {"notes": ["Part of Sn 5p lies far down, among the s bands, which pull its lower mark down to −13.3 eV, and can pull its centre too, which comes out at −5.97 eV, so neither is given as a value.", "Within 1.5 eV of the Fermi level the density of states, per eV and atom and averaged over about 0.1 eV, is highest (0.78) at the lower end of that range. Unaveraged, it is under 0.002, as in a gap or a very light band, from about −0.02 to +0.27 eV."]}, "run_times": {"this_property": ["Our DFT code, r²SCAN+rVV10 single point with density of states (8 atoms, 7×7×7 k-mesh, 13×13×13 k-mesh for the density of states): 42 s on 16 vCPUs (AMD EPYC)."]}}